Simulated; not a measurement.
{"formula": "ZnTiAs2O6", "space_group": "Cm", "property": "piezoelectric response", "method": {"name": "r²SCAN, from the Berry phases and stresses of strained cells, the Born charges and the vibrations at Γ, at 0 K", "program": "dft", "known_error": "In our tests of r²SCAN on three crystals like wurtzite, d₃₃ was 2 to 20% from the measured one, and a soft crystal's coefficients, or those whose electrons' and atoms' parts largely cancel, can be much further off."}, "notes": ["The coefficients are the independent ones of one domain, in Voigt's notation, with x along a and y in the plane of a and b. e is for a held strain, and d for a free crystal. Both change sign in the inverted crystal.", "The remaining notes are on the crystal's structure and ground state.", "In a wide-gap oxide of Ti, V, Nb, Ta, Mo or W, the gap in r²SCAN is typically 0 to 15% below the measured edge of absorption, by our tests."], "structure": {"cell": {"a": 9.525, "b": 5.705, "c": 6.402, "beta": 128.25}, "sites": [["Zn", "2a", 0, 0, 0], ["Ti", "2a", 0.4969, 0, 0.5647], ["As", "2a", 0.1756, 0, 0.5988], ["As", "2a", 0.6842, 0, 0.0921], ["O", "2a", 0.2411, 0, 0.385], ["O", "2a", 0.7604, 0, 0.8926], ["O", "4b", 0.0221, 0.2413, 0.4169], ["O", "4b", 0.0245, 0.2829, 0.8618]], "relaxed_in": "r²SCAN", "starting_structure": "a calculated one from the Alexandria database"}, "values": {"largest_longitudinal_e_C_per_m2": 1.4, "largest_longitudinal_d_pC_per_N": 37.0, "largest_shear_d_pC_per_N": 77.4, "size_of_hydrostatic_d_pC_per_N": 14.1, "largest_longitudinal_g_mV_m_per_N": 262, "largest_thickness_coupling_k2_percent": 17.6, "largest_shear_thickness_coupling_k2_percent": 35.6, "largest_clamped_film_e31f_C_per_m2": 1.53, "largest_harvesting_figure_GPa": 14.9, "e_C_per_m2": {"e11": -0.42, "e12": 0.91, "e13": -0.02, "e15": -0.61, "e24": -0.79, "e26": 0.71, "e31": -0.69, "e32": -0.68, "e33": -0.58, "e35": -0.09}, "d_pC_per_N": {"d11": -5.0, "d12": 9.0, "d13": 6.4, "d15": -48.5, "d24": -67.0, "d26": 38.8, "d31": -2.3, "d32": -1.3, "d33": -6.0, "d35": 3.5}, "elastic_constants_GPa": {"C11": 180, "C12": 106, "C13": 29.9, "C22": 193, "C23": 37.2, "C33": 86.1, "C44": 17.1, "C55": 15.3, "C66": 34.1, "C15": 13.8, "C25": 11.1, "C35": 15.5, "C46": 9.1}}, "ground_state": {"method": "r²SCAN", "program": "dft", "energy_above_hull_meV_per_atom": 76, "magnetic_order": "none"}, "notes_on_the_results": {"notes": ["The longitudinal e is largest in size along (x, y, z) = (−0.44, 0.76, 0.47), at −1.40 C/m². Of that, +0.58 comes from the electrons with the atoms held, and −1.98 from the atoms' shifts.", "A plate's most nearly longitudinal thickness vibration has a coupling k² of up to 17.6%, with the plate's normal along (x, y, z) = (−0.40, 0.47, 0.79). Along it, the static permittivity with the cell held is 9.1, and the stiffness against stretching is 68 GPa. A shear thickness vibration's k² is up to 35.6%, with the normal along b. Its motion is along (x, y, z) = (−0.25, 0.00, 0.97), with an e of 0.94 C/m² in size and a stiffness at zero field of 13.8 GPa. The static permittivity along that normal is 13.1.", "In a film that its substrate holds in the plane, the transverse coefficient e₃₁,f, which is the charge on its faces for a stretch in the plane, is up to 1.53 C/m² in size, with the film's normal along (x, y, z) = (−0.49, 0.87, 0.09). With that normal, e₃₁,f is +1.53 C/m² for a stretch along (x, y, z) = (0.87, 0.49, 0.04), against +0.19 for one across that. Of the +1.53, −0.45 comes from the electrons with the atoms held, and +1.98 from the atoms' shifts, to which the vibration at 301 cm⁻¹ (71% O, 16% Zn and 10% Ti, by kinetic energy) gives +1.47. The harvesting figure e₃₁,f²/ε is up to 14.9 GPa, with the normal along (x, y, z) = (−0.51, 0.84, 0.16), where e₃₁,f is 1.52 C/m² in size and the film's relative permittivity is 17.6.", "In size, the largest longitudinal d is 37.0 pC/N, along (x, y, z) = (−0.44, 0.74, 0.51). The largest voltage coefficient g of a plate with electrodes on its faces, which is d over the free crystal's permittivity, both along its normal, is 262 mV m/N, along (x, y, z) = (−0.46, 0.58, 0.68). The largest shear coefficient of any cut is 77.4 pC/N in size, with the field along b, and the shear in a plane that contains the field. The hydrostatic coefficient, which is the polarisation that an equal pressure on all sides gives, is 14.1 pC/N in size.", "The remaining notes are on the crystal's structure and ground state.", "The crystal's relaxation began in space group P1 with 10 atoms in the primitive cell, and ended within 0.03 Å of the higher symmetry of space group Cm."]}, "run_times": {"this_property": ["r²SCAN DFPT Γ-point phonons, permittivity and Born charges with their ground state (10 atoms, 4×4×4 k-mesh, further k-points of its own for the field's response): 38 s on 16 vCPUs (Intel Xeon).", "r²SCAN single point with Berry-phase polarisation, 13 runs (10 atoms, 5×5×5 k-mesh): 20 to 27 s each on 4 vCPUs (Intel Xeon), summing to 5.0 min.", "Together these used 30 vCPU-minutes."]}}